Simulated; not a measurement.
{"material": "amorphous SiO₂/largely crystalline HfO₂ with an oxide layer of 75% Ac and 25% Y", "family": "dipole layers between amorphous silica and largely crystalline hafnia", "design": {"dopant": "Y", "codopant": "Ac", "share": 75}, "added_cations_1e14_per_cm2": {"Ac": 5.44, "Y": 1.81}, "method": "Learned potentials made this structure. NEP89 quenched the two films, and PET-MAD relaxed them, and then, with every mass set to 25 u, melted the middle of the stack at 5000 K, held it at 3200 K for 4.5 ps, cooled it to 1400 K in 9 ps and then to 100 K, and relaxed it. r²SCAN at 500 eV (PAW, Γ point, dipole correction) then relaxed it for up to 12 steps, towards 0.12 eV/Å. Atoms tagged 0 stayed where the potentials put them, and those tagged 2 moved as one body. The undoped stacks' and crystalline oxides' values were calculated beforehand in the DFT code, with the same PAW files. A threshold shift is the vacuum step of a blank, which is the same stack with a layer of HfO₂, less this stack's.", "check_against_measurements": "This method missed its check: for six elements, differences between mean shifts were 0.32 V off, where 0.25 was allowed and predicting no change gives 0.44. That supports a large change's direction, and not its size. The other quantities are unchecked. No measured shift was compared for Ac. Measured with Y alone, in other stacks: −0.14 V for 0.1 nm of its oxide, and −0.22 V for 0.7 nm (Zheng et al., IEEE Transactions on Electron Devices, 2022).", "limits": "There is no silicon channel, gate metal or fixed charge, and the layer was put at the interface by hand. The potentials have no explicit long-range electrostatics. PET-MAD's energies favour large dipoles more than r²SCAN's do, so it probably exaggerates differences between layers. The slab's free faces can set its gap. The melt's height is fixed by an assumed volume for each oxide, which the added thickness mostly repeats.", "note": "This is one small glass. Its step scatters from glass to glass by 0.6 to 1.2 V, depending on the layer, so only the mean of many is a prediction. A state's shares are as the DFT code divides it among the atoms, and another division would give other shares.", "zero_of_the_shifts": "The blank only adds HfO₂ to HfO₂, which should shift nothing, yet its vacuum step lies 0.26 ± 0.05 V from that of the stack with no layer, for an unknown cause. So the zero of these shifts is unsure by about that much, and those from the blank were mostly more negative than the measured ones.", "threshold_shift_of_all_cells_V": {"mean": -0.555, "standard_error": 0.07, "cells": 128, "mean_from_the_stack_with_no_layer": -0.291}, "r2SCAN": {"vacuum_step_hafnia_less_silica_eV": -0.408, "slab_gap_eV": 3.921, "highest_filled_state_shares": {"O": 0.94, "Si": 0.0, "Hf": 0.04, "Ac": 0.01, "Y": 0.0}, "lowest_empty_state_shares": {"O": 0.59, "Si": 0.03, "Hf": 0.17, "Ac": 0.17, "Y": 0.04}, "threshold_shift_V": -0.647, "largest_force_left_eV_per_angstrom": 0.14, "dopants": {"Ac": {"effective_coordination_number": 6.09, "oxygen_bond_angstrom": 2.559, "share_of_its_oxygens_on_Si": 0.2, "share_of_its_oxygens_on_Hf": 0.8}, "Y": {"effective_coordination_number": 5.73, "oxygen_bond_angstrom": 2.238, "share_of_its_oxygens_on_Si": 0.17, "share_of_its_oxygens_on_Hf": 0.83}}, "Si_O_Si_bridges": 45, "oxygens_on_one_Si": 6, "O_O_bonds": 0}, "structure_from_the_learned_potentials": {"cell_angstrom": [10.5, 10.5, 30.0], "elements": "O Si O O O Si Si Si Si O O Si O O Si O O Si O O O Si O O O O O Si Si Si O O O O O Si O Si O Si O O O Si Si O O O Si Si O O Si O Si O O O O O O Si O O Si O O O O O O Si Hf O O Hf O Hf O Hf O O Hf O Hf O O O O O Hf Hf Hf O O Hf O O O Hf O Hf O Hf O O O O Hf Hf Hf Hf O Hf O O O Hf O O O O O Hf O Hf O O O O Hf O O O O Hf O O O O O Hf O O O O O Ac Ac O O Y O Y O Ac Ac O O Ac O O O Ac", "tags": "00010110100001111010110111100011010001011100000110011110100001100101011122221121112222111111222122112222111122111222211221212211111221112122221111111111111111111111", "positions_angstrom": [[9.705, 2.914, 5.38], [5.353, 4.503, 6.791], [2.316, 9.972, 5.905], [6.205, 3.67, 10.7], [0.91, 6.389, 7.721], [9.108, 6.102, 12.058], [5.327, 9.389, 13.446], [0.956, 6.766, 6.122], [1.497, 7.077, 11.733], [6.154, 0.969, 7.987], [7.594, 1.298, 5.818], [10.492, 2.656, 8.531], [0.578, 3.699, 7.435], [7.684, 8.683, 10.072], [4.97, 2.71, 11.166], [1.501, 7.274, 10.122], [2.157, 10.221, 10.504], [9.18, 1.547, 6.157], [5.404, 9.932, 10.006], [6.654, 5.392, 6.412], [9.902, 3.342, 9.856], [2.424, 9.935, 12.098], [1.204, 1.643, 8.908], [1.693, 0.456, 13.133], [8.098, 6.57, 13.156], [5.363, 2.05, 12.568], [1.159, 3.586, 11.785], [7.882, 5.614, 7.417], [3.874, 9.891, 6.442], [2.011, 6.292, 8.906], [0.105, 6.642, 12.406], [6.348, 6.276, 10.035], [5.508, 2.968, 6.274], [2.528, 5.862, 12.04], [10.183, 0.298, 5.807], [0.75, 9.684, 6.37], [4.953, 0.424, 5.739], [7.699, 7.144, 9.679], [9.308, 1.839, 7.755], [2.398, 4.474, 11.212], [7.615, 0.542, 11.078], [3.69, 3.62, 11.557], [0.666, 5.363, 5.298], [6.073, 1.426, 6.421], [3.725, 6.947, 6.604], [9.153, 5.271, 6.573], [5.13, 4.514, 8.412], [2.2, 4.838, 9.636], [10.101, 3.338, 11.444], [10.303, 4.247, 6.114], [4.221, 5.457, 6.146], [9.17, 4.433, 12.178], [0.999, 0.083, 9.364], [0.527, 3.615, 18.113], [6.312, 4.732, 9.497], [3.804, 10.355, 8.006], [9.572, 1.92, 12.055], [2.442, 7.147, 5.668], [4.506, 8.368, 6.367], [0.769, 9.697, 8.004], [0.193, 8.203, 5.904], [6.725, 9.682, 10.866], [6.34, 9.005, 12.263], [7.91, 7.113, 8.068], [4.909, 0.551, 8.955], [10.104, 0.023, 10.202], [7.689, 4.542, 8.638], [4.482, 1.797, 9.907], [3.37, 6.848, 8.2], [3.973, 10.014, 12.659], [8.912, 6.451, 10.49], [9.203, 0.398, 11.47], [0.912, 6.584, 24.263], [0.903, 2.581, 22.695], [0.911, 5.107, 22.879], [4.41, 1.33, 24.275], [2.806, 0.115, 18.473], [4.641, 7.882, 16.275], [2.661, 5.433, 24.695], [4.336, 2.77, 20.547], [9.557, 3.391, 15.358], [5.356, 1.621, 19.265], [6.159, 3.993, 23.169], [6.162, 0.181, 24.702], [0.908, 1.326, 24.275], [7.908, 10.36, 22.881], [10.455, 1.201, 20.008], [2.857, 4.179, 21.142], [6.182, 6.725, 20.388], [0.689, 5.696, 19.813], [7.467, 10.037, 16.645], [9.413, 4.932, 18.841], [7.91, 6.582, 24.266], [4.406, 7.83, 22.688], [0.91, 10.362, 22.874], [9.622, 8.022, 17.626], [2.658, 2.623, 24.65], [7.905, 2.583, 22.69], [4.799, 6.026, 16.777], [1.882, 9.632, 16.972], [6.162, 7.872, 24.643], [7.909, 1.331, 24.274], [4.411, 10.358, 22.886], [2.66, 3.991, 23.174], [9.392, 3.911, 20.693], [6.703, 9.573, 20.864], [8.518, 9.837, 18.282], [2.979, 6.806, 19.946], [6.159, 9.244, 23.171], [9.659, 9.247, 23.16], [9.997, 2.298, 16.856], [4.502, 5.797, 20.72], [6.433, 1.272, 16.797], [4.41, 6.577, 24.27], [2.653, 7.875, 24.64], [9.652, 2.627, 24.651], [7.905, 7.832, 22.681], [0.955, 7.564, 20.55], [5.631, 9.292, 17.349], [9.661, 5.438, 24.693], [4.409, 5.106, 22.88], [3.534, 10.164, 15.932], [9.66, 7.878, 24.63], [4.642, 0.703, 17.565], [4.406, 2.579, 22.69], [2.658, 9.244, 23.166], [4.975, 8.1, 14.339], [8.535, 2.656, 18.194], [7.864, 5.24, 17.638], [8.117, 8.116, 16.246], [7.719, 7.959, 20.633], [9.661, 0.183, 24.691], [6.16, 5.431, 24.694], [8.815, 0.687, 15.57], [10.351, 6.183, 17.212], [1.582, 0.088, 20.074], [2.655, 0.181, 24.694], [9.74, 8.822, 21.073], [7.909, 5.11, 22.878], [0.912, 7.832, 22.677], [6.157, 2.624, 24.644], [9.658, 3.995, 23.174], [5.859, 3.987, 21.101], [2.323, 9.076, 21.077], [2.755, 7.792, 16.846], [4.256, 4.401, 19.145], [0.278, 8.787, 16.049], [2.373, 5.592, 17.882], [8.06, 1.294, 20.207], [9.316, 9.94, 12.721], [0.837, 8.794, 18.774], [0.943, 3.241, 20.438], [2.624, 1.651, 20.59], [10.471, 10.216, 14.469], [1.916, 8.442, 12.468], [3.616, 1.57, 14.38], [8.476, 5.674, 15.31], [8.995, 7.022, 19.317], [5.907, 0.09, 14.377], [6.015, 3.844, 17.374], [6.74, 3.947, 15.077], [4.0, 2.328, 16.588], [0.974, 0.909, 16.218], [7.484, 2.144, 13.938]]}, "structure_after_r2SCAN": {"cell_angstrom": [10.5, 10.5, 30.0], "elements": "O Si O O O Si Si Si Si O O Si O O Si O O Si O O O Si O O O O O Si Si Si O O O O O Si O Si O Si O O O Si Si O O O Si Si O O Si O Si O O O O O O Si O O Si O O O O O O Si Hf O O Hf O Hf O Hf O O Hf O Hf O O O O O Hf Hf Hf O O Hf O O O Hf O Hf O Hf O O O O Hf Hf Hf Hf O Hf O O O Hf O O O O O Hf O Hf O O O O Hf O O O O Hf O O O O O Hf O O O O O Ac Ac O O Y O Y O Ac Ac O O Ac O O O Ac", "tags": "00010110100001111010110111100011010001011100000110011110100001100101011122221121112222111111222122112222111122111222211221212211111221112122221111111111111111111111", "positions_angstrom": [[9.705, 2.914, 5.38], [5.353, 4.503, 6.791], [2.316, 9.972, 5.905], [6.148, 3.672, 10.705], [0.91, 6.389, 7.721], [9.122, 6.153, 11.938], [5.217, 9.471, 13.412], [0.956, 6.766, 6.122], [1.529, 7.078, 11.73], [6.154, 0.969, 7.987], [7.594, 1.298, 5.818], [10.492, 2.656, 8.531], [0.578, 3.699, 7.435], [7.669, 8.671, 10.1], [4.932, 2.689, 11.18], [1.536, 7.276, 10.116], [2.103, 10.206, 10.491], [9.18, 1.547, 6.157], [5.371, 9.873, 9.936], [6.654, 5.392, 6.412], [9.889, 3.337, 9.848], [2.361, 9.958, 12.102], [1.204, 1.643, 8.908], [1.486, 0.448, 13.035], [8.025, 6.722, 12.878], [5.276, 2.051, 12.595], [1.096, 3.579, 11.798], [7.882, 5.614, 7.417], [3.874, 9.891, 6.442], [2.011, 6.292, 8.906], [0.116, 6.652, 12.359], [6.382, 6.263, 10.045], [5.508, 2.968, 6.274], [2.519, 5.821, 12.038], [10.183, 0.298, 5.807], [0.75, 9.684, 6.37], [4.953, 0.424, 5.739], [7.722, 7.146, 9.678], [9.308, 1.839, 7.755], [2.34, 4.45, 11.195], [7.518, 0.58, 10.959], [3.605, 3.557, 11.523], [0.666, 5.363, 5.298], [6.073, 1.426, 6.421], [3.725, 6.947, 6.604], [9.153, 5.271, 6.573], [5.13, 4.514, 8.412], [2.158, 4.825, 9.619], [10.028, 3.344, 11.448], [10.303, 4.247, 6.114], [4.221, 5.457, 6.146], [9.128, 4.491, 12.12], [0.962, 0.09, 9.371], [0.291, 3.954, 17.862], [6.313, 4.727, 9.507], [3.804, 10.355, 8.006], [9.47, 1.936, 12.058], [2.442, 7.147, 5.668], [4.506, 8.368, 6.367], [0.769, 9.697, 8.004], [0.193, 8.203, 5.904], [6.674, 9.679, 10.841], [6.208, 9.055, 12.221], [7.91, 7.113, 8.068], [4.909, 0.551, 8.955], [10.035, 0.102, 10.146], [7.689, 4.542, 8.638], [4.478, 1.781, 9.904], [3.37, 6.848, 8.2], [3.888, 10.212, 12.669], [9.009, 6.448, 10.351], [9.088, 0.433, 11.402], [0.617, 7.012, 23.93], [0.608, 3.01, 22.362], [0.616, 5.535, 22.546], [4.115, 1.758, 23.942], [2.556, 0.403, 18.243], [4.366, 8.135, 16.109], [2.366, 5.861, 24.362], [4.021, 3.185, 20.259], [9.361, 3.55, 15.258], [5.116, 2.017, 19.044], [5.864, 4.421, 22.836], [5.866, 0.61, 24.368], [0.613, 1.755, 23.941], [7.612, 10.788, 22.547], [10.171, 1.596, 19.311], [2.562, 4.564, 20.834], [5.925, 7.227, 19.996], [0.514, 5.94, 19.544], [7.082, 10.175, 16.416], [9.156, 5.283, 18.623], [7.615, 7.011, 23.932], [4.111, 8.259, 22.354], [0.615, 10.79, 22.54], [9.366, 8.296, 17.413], [2.363, 3.052, 24.316], [7.61, 3.011, 22.356], [4.528, 6.31, 16.611], [1.674, 9.914, 16.736], [5.867, 8.301, 24.31], [7.614, 1.76, 23.94], [4.116, 10.786, 22.553], [2.365, 4.419, 22.84], [9.138, 4.236, 20.492], [6.308, 10.035, 20.658], [7.952, 9.702, 18.255], [2.69, 7.197, 19.666], [5.864, 9.673, 22.838], [9.364, 9.676, 22.826], [9.772, 2.514, 16.821], [4.275, 6.263, 20.398], [6.19, 1.522, 16.581], [4.115, 7.006, 23.937], [2.358, 8.304, 24.307], [9.357, 3.055, 24.318], [7.61, 8.261, 22.347], [0.651, 7.877, 20.231], [5.3, 9.547, 17.234], [9.366, 5.866, 24.36], [4.114, 5.535, 22.547], [3.353, 10.456, 15.718], [9.365, 8.306, 24.297], [4.397, 1.02, 17.402], [4.111, 3.007, 22.357], [2.363, 9.672, 22.832], [4.695, 8.154, 14.167], [8.226, 3.159, 17.999], [7.586, 5.785, 17.53], [7.925, 8.387, 15.937], [7.441, 8.557, 20.153], [9.366, 0.611, 24.358], [5.865, 5.86, 24.36], [8.628, 0.897, 15.711], [10.065, 6.468, 16.972], [1.246, 0.438, 19.76], [2.36, 0.609, 24.361], [9.437, 9.448, 20.75], [7.614, 5.538, 22.544], [0.617, 8.26, 22.343], [5.862, 3.052, 24.311], [9.363, 4.423, 22.841], [5.583, 4.409, 20.779], [2.005, 9.451, 20.767], [2.466, 8.061, 16.55], [3.977, 4.784, 18.877], [0.036, 9.075, 15.875], [2.098, 5.846, 17.585], [7.764, 1.764, 20.058], [9.169, 9.916, 12.6], [0.564, 9.127, 18.487], [0.688, 3.609, 20.121], [2.313, 2.012, 20.269], [10.158, 10.496, 14.377], [2.006, 8.42, 12.447], [3.178, 1.868, 14.267], [8.268, 5.934, 15.119], [9.03, 7.36, 19.287], [6.014, -0.053, 14.436], [5.814, 4.174, 17.258], [6.528, 4.257, 14.948], [3.731, 2.633, 16.43], [0.834, 1.213, 15.95], [7.293, 2.345, 14.048]]}, "run_times": ["melt and quench of 2 cells with the learned potential PET-MAD, 64 runs (164 atoms): 2,298 to 8,428 s each on 4 vCPUs (AMD EPYC, Intel Xeon).", "r²SCAN relaxation, 128 runs (164 atoms): 363 to 3,059 s each on 16 vCPUs (AMD EPYC, Intel Xeon).", "HSE06 single point, 4 runs (164 atoms): 1,008 to 1,417 s each on 16 vCPUs (AMD EPYC, Intel Xeon)."]}